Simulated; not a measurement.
{"formula": "VSb2", "space_group": "I4/mcm", "property": "phonon-limited electrical resistivity", "method": {"name": "An attempt at harmonic phonons and their coupling to each spin's electrons by linear response in PBEsol, without spin–orbit coupling", "program": "dft", "known_error": "It leaves out magnons and disorder of the spins, and in our tests it gave 0.24 to 0.79 times the measured resistivities of seven magnets that are ordered at 300 K, and Fe's current a polarisation of 21%, against 77% measured in a film (arXiv:2412.20531)."}, "notes": ["It's in PBEsol since we don't run r²SCAN's linear response on magnets.", "The remaining notes are on the crystal's structure and ground state.", "A real form can lie above another if it is made at high pressure or temperature. DFT can also misrank two forms, as r²SCAN puts rutile above anatase, and hcp Co above bcc.", "r²SCAN can give a metal moments that are too large, or that the real one lacks, and can choose the wrong order.", "r²SCAN's large moments on V made several metals' volumes over 5% too large in our tests."], "caution": "The crystal's structure or ground state is in some doubt; see the notes after the results.", "values": {"resistivity_300K_microohm_cm": null}, "structure": {"cell": {"a": 6.542, "c": 5.999}, "sites": [["V", "4a", 0, 0, 0.25], ["Sb", "8h", 0.1546, 0.6546, 0]], "relaxed_in": "r²SCAN", "starting_structure": "a measured one from the Crystallography Open Database"}, "ground_state": {"method": "r²SCAN", "program": "dft", "energy_above_hull_meV_per_atom": 105, "magnetic_order": "antiferromagnetic"}, "notes_on_the_results": {"notes": ["No value is given. PBEsol loses its moments, so the response would be of another state than the ground state's. Either state may be the real one.", "The remaining notes are on the crystal's structure and ground state.", "Its volume ends 6% larger and its cell's c ends 6% longer than in the measured structure from which it began, which is beyond the usual error.", "Another structure of this formula, one built by analogy with a form of CrSb₂, in space group Pnnm, lies 50 meV per atom below the crystal."]}, "run_times": {"this_property": ["PBEsol single point, 3 runs (12 atoms): from 5 s (36 k-points, spin-polarised) to 21 s (384 k-points, spin-polarised) on 4 vCPUs, summing to 36 s.", "PBEsol relaxation (12 atoms, 144 k-points, spin-polarised, 7 steps): 11 s on 16 vCPUs (AMD EPYC).", "PBEsol relaxation (12 atoms, 160 k-points, 3 steps): 12 s on 4 vCPUs (Intel Xeon).", "Together these used 6.1 vCPU-minutes."]}}